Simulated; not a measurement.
{"material": "amorphous Si₈₂Al₁₈ oxynitride with 23% N", "nominal_atomic_percent": {"Al": 6.63, "N": 14.52, "O": 48.62, "Si": 30.22}, "how_its_cells_were_made": "The learned potential PET-MAD-S 1.6 cooled 6 melts of about 102 atoms (starting temperature 3900 to 4400 K) at 86 to 96 K/ps, with its pressure corrected to DFT's, to 45% of their starting temperature, and then to 300 K in a few ps. VASP, in r²SCAN+rVV10 without spin, then relaxed each glass's atoms and volume at 0 K. Springs kept the hot anions from pairing. So fast a quench leaves more disorder than a real glass has, and the composition may really crystallise or unmix.", "cell": "Number 4 of 6. One cell's values scatter about the glass's.", "atoms_in_the_cell": {"Al": 7, "N": 15, "O": 50, "Si": 31}, "structure": {"method": "A learned potential's quench, last relaxed in r²SCAN+rVV10 by our DFT code.", "cubic_cell_side_angstrom": 10.966, "positions_angstrom": {"Al": [[2.4, 9.77, 1.59], [7.13, 7.01, 2.54], [0.57, 0.76, 6.8], [7.48, 3.62, 9.68], [7.25, 1.25, 2.77], [3.88, 4.54, 6.89], [1.35, 3.41, 8.11]], "N": [[7.62, 1.73, 9.62], [0.21, 2.5, 7.16], [3.18, 6.97, 2.82], [1.77, 0.9, 5.07], [5.92, 6.2, 3.72], [7.58, 10.21, 8.12], [8.47, 9.18, 5.63], [4.59, 5.87, 1.14], [1.62, 10.21, 7.07], [0.7, 10.17, 1.05], [3.98, 1.09, 10.78], [3.39, 3.97, 10.35], [2.42, 5.16, 7.87], [1.72, 6.72, 5.28], [5.11, 5.81, 6.65]], "O": [[2.31, 2.17, 8.84], [10.45, 2.3, 4.62], [10.31, 7.78, 1.62], [7.47, 1.99, 4.3], [5.74, 0.94, 1.99], [6.21, 3.97, 10.86], [5.3, 0.52, 8.53], [0.34, 6.82, 7.57], [8.17, 7.95, 3.68], [8.14, 1.97, 1.45], [6.56, 8.36, 1.61], [2.73, 7.87, 7.7], [1.8, 3.09, 3.55], [0.74, 8.8, 9.19], [6.92, 1.72, 6.93], [7.67, 8.32, 10.29], [3.28, 8.59, 0.73], [6.68, 7.46, 8.08], [2.32, 6.44, 10.73], [1.5, 1.89, 0.31], [3.24, 9.94, 9.25], [9.96, 0.08, 6.87], [4.92, 5.88, 9.44], [6.32, 3.95, 5.41], [3.25, 0.12, 2.26], [7.59, 6.33, 5.75], [3.88, 4.58, 3.67], [10.04, 7.08, 5.35], [10.93, 5.86, 3.28], [9.25, 8.46, 8.09], [5.53, 9.81, 10.56], [0.22, 1.29, 2.47], [10.04, 9.76, 3.37], [4.16, 2.08, 4.19], [8.73, 3.44, 6.18], [0.78, 4.52, 9.6], [10.02, 1.06, 10.92], [8.44, 5.97, 2.04], [10.07, 6.64, 9.79], [3.78, 2.7, 1.76], [3.35, 2.97, 6.45], [9.13, 4.13, 9.97], [10.71, 5.24, 0.87], [7.9, 10.55, 0.47], [0.05, 4.66, 5.68], [3.97, 0.25, 6.05], [7.54, 10.57, 3.3], [3.02, 9.04, 4.87], [6.98, 4.72, 8.36], [1.41, 8.73, 3.0]], "Si": [[1.87, 6.67, 7.04], [3.39, 1.66, 5.52], [8.88, 9.94, 7.06], [10.95, 9.15, 2.18], [6.87, 9.32, 0.38], [0.35, 0.88, 0.89], [8.52, 7.51, 5.26], [2.36, 7.8, 4.04], [3.38, 3.13, 3.24], [10.29, 3.22, 5.95], [8.38, 1.13, 0.1], [4.27, 1.13, 1.51], [7.58, 8.61, 8.74], [4.52, 10.81, 9.77], [6.2, 5.57, 5.3], [2.11, 9.25, 8.36], [2.36, 5.17, 9.72], [0.18, 6.01, 4.86], [4.89, 4.82, 10.75], [10.31, 5.09, 10.3], [2.81, 2.27, 10.37], [8.53, 9.6, 3.95], [10.02, 6.21, 1.97], [10.62, 7.69, 8.73], [6.89, 0.87, 8.33], [4.49, 5.85, 2.88], [0.81, 1.82, 3.84], [3.29, 7.03, 1.03], [5.98, 5.96, 8.16], [7.35, 2.72, 5.69], [2.6, 10.36, 5.71]]}}, "density": {"method": "The volume that VASP's r²SCAN+rVV10 gave after the learned potential's quench.", "known_error": "It was 4% from the measured density (root mean square) in 45 oxide glasses and dense films.", "g_per_cm3": 2.61}, "thermal_conductivity": {"method": "Calculated by the harmonic theory of Allen and Feldman, in r²SCAN+rVV10 without spin, by our plane-wave PAW DFT code. That relaxed the cell's atoms again at its volume, to 0.003 eV/Å, and found its force constants by perturbation theory, at 500 eV and Γ. They were interpolated to 4×4×4 wavevectors, with the long-ranged forces of the Born charges. A mode's diffusivity sums its couplings to the others by the heat flux, and we gave that sum's delta function a Gaussian's standard deviation of 1.5 meV, which is four spacings of the lower half of the modes. The modes have Bose–Einstein statistics, and the structure is frozen at every temperature. Anharmonicity, the long free paths of sound waves, any electrons' heat and a film's interfaces are left out.", "known_error": "It usually reads low, and it failed its check on films. For about 55 bulk oxide glasses at room temperature, it gave a median 0.8 of the measured value, and 0.65 to 1.1 for eight in ten. About a quarter of those were measured as diffusivities, which we multiplied by our own heat capacities. For 19 oxide and nitride films the median was 0.8 too, but that range was 0.5 to 1.6, and it predicted the changes between one laboratory's films no better than assuming none. In–Zn and In–Ga–Zn oxides read 0.45 to 0.75, and no oxide of Hf or Zr could be checked. Other temperatures are nearly unchecked, and the cold values can be much lower still, as Si₃N₄'s was at 100 K.", "at_300_k_w_per_m_k": 1.1, "along_x_y_and_z_at_300_k_w_per_m_k": [1.03, 1.19, 1.09], "by_temperature_w_per_m_k": {"100 K": 0.495, "150 K": 0.725, "200 K": 0.89, "250 K": 1.01, "300 K": 1.1, "400 K": 1.23, "500 K": 1.3, "600 K": 1.35}}, "dielectric_response": {"method": "Perturbation theory in r²SCAN+rVV10 by our DFT code, on a shifted 2×2×2 mesh, with the ions' part from the harmonic modes at Γ. One soft mode can dominate that part in a cell.", "known_error": "These weren't themselves checked against measurements. In 356 oxide cells both constants were a median 2% above those of a method in VASP, whose static constant erred by about 25% against measured oxides. That one was 1.6 to 1.8 times too high for five of nine films with much La or Zr, and only 0.4 to 0.6 of the four highest measured constants, those of Nb₂O₅, SrTa₂O₆, LaLuO₃ and a bismuth borate.", "electronic_dielectric_constant": 2.68, "static_dielectric_constant": 5.59, "mean_born_charges_e": {"Al": 2.71, "N": -2.08, "O": -1.75, "Si": 3.22}}, "run_times": ["r²SCAN+rVV10 relaxation, perturbation theory with a field and Allen–Feldman sums in our DFT code (103 atoms): 500 s on 16 vCPUs (AMD EPYC)."]}